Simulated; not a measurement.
{"formula": "Y2Pt3Al9", "space_group": "C2/c", "property": "electric field gradients and quadrupole couplings", "method": {"name": "r²SCAN", "program": "dft", "known_error": "These runs use the DFT code's usual PAW data, as the ground state did."}, "notes": ["The gradients are for atoms at rest. Vzz is the tensor's principal value of largest size. A coupling is the size of eQVzz/h, for the isotope's tabulated quadrupole moment Q (Stone, IAEA, INDC(NDS)-0833, 2021). A site's number counts its element's sites in the structure's order.", "Spin–orbit coupling is left out, which can move the gradients at and beside Pt. In our tests it moved some heavy elements' by next to nothing, and Bi's in Bi₂Se₃ by over half.", "The gradients are those of the magnetic state, whose order, uneven filling of the orbitals or slight distortion can give a site a gradient or an asymmetry that the structure's symmetry forbids. Where it makes a site's atoms differ, the largest is given. An NQR line leaves out the hyperfine field of that order, which would split it."], "caution": "Some of these results are doubtful; see the notes after them.", "structure": {"cell": {"a": 13.206, "b": 7.595, "c": 10.379, "beta": 115.13}, "sites": [["Y", "8f", 0.1691, 0.0841, 0.2496], ["Pt", "4c", 0.25, 0.25, 0], ["Pt", "8f", 0.0854, 0.2429, 0.5001], ["Al", "4e", 0, 0.3735, 0.25], ["Al", "8f", 0.059, 0.0835, 0.9259], ["Al", "8f", 0.1029, 0.3154, 0.7483], ["Al", "8f", 0.1026, 0.4158, 0.0588], ["Al", "8f", 0.2254, 0.417, 0.4288]], "relaxed_in": "r²SCAN", "starting_structure": "a calculated one from the Alexandria database"}, "values": {"sites": {"Y": {"Vzz_1e21_V_per_m2": -1.56, "asymmetry": 0.27}, "Pt1": {"Vzz_1e21_V_per_m2": 3.34, "asymmetry": 0.57, "Vzz_axis": "at 22° to its shortest bond (to Al)"}, "Pt2": {"Vzz_1e21_V_per_m2": 4.15, "asymmetry": 0.15, "Vzz_axis": "at 17° to its shortest bond (to Al)"}, "Al1": {"Vzz_1e21_V_per_m2": -1.35, "asymmetry": 0.97, "isotope": "27Al", "quadrupole_coupling_size_MHz": 4.78, "highest_NQR_line_MHz": 1.27}, "Al2": {"Vzz_1e21_V_per_m2": 1.36, "asymmetry": 0.12, "isotope": "27Al", "quadrupole_coupling_size_MHz": 4.81, "highest_NQR_line_MHz": 1.44}, "Al3": {"Vzz_1e21_V_per_m2": -1.27, "asymmetry": 0.99, "isotope": "27Al", "quadrupole_coupling_size_MHz": 4.5, "highest_NQR_line_MHz": 1.19}, "Al4": {"Vzz_1e21_V_per_m2": 3.29, "asymmetry": 0.07, "isotope": "27Al", "quadrupole_coupling_size_MHz": 11.7, "highest_NQR_line_MHz": 3.49}, "Al5": {"Vzz_1e21_V_per_m2": 1.24, "asymmetry": 0.08, "isotope": "27Al", "quadrupole_coupling_size_MHz": 4.38, "highest_NQR_line_MHz": 1.31}}}, "ground_state": {"method": "r²SCAN", "program": "dft", "energy_above_hull_meV_per_atom": 41, "magnetic_order": "ferromagnetic"}, "notes_on_the_results": {"notes": ["By Löwdin's projections in the DFT code, Pt1's d orbitals hold 8.96 electrons, and dxy + dx²−y² − (dxz + dyz)/2 − dz² is −0.01, with z along the axis of Vzz; Pt2's d orbitals hold 8.96 electrons, and dxy + dx²−y² − (dxz + dyz)/2 − dz² is 0.00, with z along the axis of Vzz. These counts move charge from anions to cations, so they compare only between sites with like neighbours, and to about 0.03 electron. A positive imbalance makes Vzz more positive, but uneven p orbitals, which aren't counted, often outweigh it.", "The gradient at Pt1 and Pt2 is what is left of large parts that cancel.", "At Y, Al1, Al2, Al3, Al4 and Al5, a coarser mesh of k-points may change the gradient by up to a quarter, or by 0.04 × 10²¹ V/m² where it is small.", "We haven't compared a gradient at Pt1 and Pt2 with measurement, so the known error doesn't cover it.", "Where the asymmetry is near 1, Vzz's sign and axis say little.", "The remaining notes are on the crystal's structure and ground state.", "DFT often gives a metal weak moments that the real one lacks, so this one's may not be real."]}, "run_times": {"this_property": ["r²SCAN single point with electric field gradients (28 atoms, 240 k-points, spin-polarised): 1.7 min on 16 vCPUs (Intel Xeon).", "r²SCAN single point with electric field gradients on a coarser k-mesh as a check (28 atoms, 144 k-points, spin-polarised): 52 s on 16 vCPUs (Intel Xeon).", "r²SCAN single point (28 atoms, 200 k-points, spin-polarised): 1.9 min on 16 vCPUs (AMD EPYC).", "Together these used 73 vCPU-minutes."]}}